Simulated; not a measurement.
{"material": "amorphous B₀.₈Ca₀.₂O₁.₄ on 4H-SiC", "family": "amorphous insulators on GaN and silicon carbide", "design": {"channel": "4H-SiC", "host": "B", "guest": "Ca", "share": 0.2, "nitrogen": 0}, "what": "one cell of amorphous B₀.₈Ca₀.₂O₁.₄", "formula": "Ca11B44O77", "method": "Quenched from the melt with the learned potential PET-MAD, which also gave the vibrations, and relaxed with its cell in r²SCAN (our DFT code). The gap with vibrations is from one snapshot, so its difference from the gap at rest is noisy. A gap is at Γ. It passes over one filled level for every 20 anions, and up to as many empty ones that are spread over fewer than ten atoms. The optical permittivity is from r²SCAN in VASP.", "check_against_measurements": {"summary": "Barriers for holes were compared with 18 photoemission values from three groups, mostly of simple oxides on GaN. A change of insulator within one group's values was 0.63 eV off, against 1.03 eV for predicting no change, but among the metal oxides alone it was hardly better than predicting no change. Barriers for electrons failed the same check (1.6 eV off, no better than no change), and oxynitrides, the interface's own dipole and the other properties are unchecked.", "properties": {"barrier for holes": {"bar": "missed, with an error in a change of 0.63 eV, where 0.5 was allowed and predicting no change gives 1.03", "least_change_taken_as_resolved": "0.65 eV"}}, "failed": {"barrier for electrons": "an error in a change of 1.63 eV, against a bar of 0.50 and 1.60 for predicting no change"}}, "known_limit": "Against 12 measured cases on GaN and SiC, ten of this method's conduction edges were within about 0.8 eV, as often high as low. MgO's was about 3 eV too low, and that of an oxide of Al and Ti 1.5 eV too high. So a change in the barrier for electrons between insulators was no better than predicting none.", "caveats": ["By our own rule, a cell is partly crystallised if its cations' strongest Bragg peak is over half a perfect crystal's. Glassy ones have 0.15 to 0.4 of it, and some lie between.", "The hybrid's gaps of these glasses can miss those of real films by about 2 eV either way. Silica's is 9.9 eV against a measured 8.9 (Afanas'ev and Stesmans, 2000), and MgO's barriers on GaN are 2.3 eV for holes and 0.1 for electrons, against a measured 1.2 and 2.8 (Supardan and colleagues, 2019)."], "quench_ps": 15.3, "partly_crystallised": false, "density_g_cm3": 2.003, "optical_permittivity_zz": 2.222, "gap_ev": {"r2scan": 5.201, "hse06": 6.219, "dielectric_dependent_pbe0": 8.838, "dielectric_dependent_pbe0_with_vibrations": 8.365}, "cations": {"B": {"anions_around": 3.0, "median_bond_angstrom": 1.373}, "Ca": {"anions_around": 6.364, "median_bond_angstrom": 2.408}}, "largest_force_left_ev_angstrom": 0.05, "structure_from_learned_potential": {"lattice_angstrom": [[12.255, 0.0, 0.0], [0.0, 12.255, 0.0], [0.0, 0.0, 12.255]], "sites_fractional": [["O", 0.6255, 0.5834, 0.1426], ["B", 0.8529, 0.6834, 0.9069], ["B", 0.6776, 0.8848, 0.7918], ["Ca", 0.9944, 0.1171, 0.0577], ["O", 0.0025, 0.9075, 0.7905], ["O", 0.1496, 0.3739, 0.0688], ["O", 0.9532, 0.6431, 0.1765], ["O", 0.0067, 0.8389, 0.3676], ["B", 0.2477, 0.9585, 0.9292], ["O", 0.2214, 0.8625, 0.1249], ["B", 0.1838, 0.4825, 0.0862], ["O", 0.9668, 0.083, 0.7375], ["O", 0.9472, 0.2519, 0.425], ["Ca", 0.4534, 0.8571, 0.5468], ["O", 0.0134, 0.2064, 0.2477], ["O", 0.8233, 0.5095, 0.6], ["O", 0.1576, 0.3411, 0.5124], ["Ca", 0.7726, 0.6835, 0.2197], ["B", 0.154, 0.3861, 0.4108], ["O", 0.2871, 0.5571, 0.5192], ["O", 0.7508, 0.8195, 0.3578], ["O", 0.231, 0.0076, 0.3329], ["Ca", 0.4334, 0.4188, 0.9384], ["O", 0.4343, 0.603, 0.979], ["O", 0.3934, 0.1679, 0.715], ["B", 0.2209, 0.5762, 0.4338], ["O", 0.1527, 0.7031, 0.6258], ["O", 0.9085, 0.0258, 0.9173], ["B", 0.8917, 0.3918, 0.0593], ["B", 0.9619, 0.8079, 0.8018], ["B", 0.6146, 0.8813, 0.1884], ["B", 0.5532, 0.4085, 0.7579], ["O", 0.4172, 0.8199, 0.1029], ["O", 0.7523, 0.6287, 0.3904], ["B", 0.471, 0.4638, 0.6336], ["O", 0.8966, 0.2903, 0.0289], ["B", 0.7357, 0.0808, 0.8047], ["B", 0.586, 0.4913, 0.1205], ["O", 0.273, 0.6997, 0.043], ["B", 0.2036, 0.2472, 0.8514], ["O", 0.2098, 0.2218, 0.7472], ["O", 0.3451, 0.7166, 0.6327], ["B", 0.0012, 0.5502, 0.1488], ["B", 0.4318, 0.068, 0.7441], ["B", 0.1777, 0.3137, 0.9841], ["O", 0.6759, 0.1073, 0.8988], ["O", 0.1575, 0.3181, 0.3215], ["Ca", 0.7057, 0.9966, 0.3846], ["O", 0.5912, 0.4324, 0.6545], ["B", 0.9559, 0.0075, 0.8224], ["O", 0.6775, 0.8146, 0.124], ["O", 0.8358, 0.086, 0.1347], ["O", 0.9888, 0.7231, 0.7348], ["B", 0.4875, 0.391, 0.4664], ["O", 0.7179, 0.7401, 0.5398], ["B", 0.047, 0.691, 0.6466], ["Ca", 0.6566, 0.5449, 0.5183], ["B", 0.2923, 0.9397, 0.744], ["B", 0.4327, 0.8065, 0.2138], ["B", 0.559, 0.1102, 0.904], ["O", 0.4072, 0.697, 0.4515], ["B", 0.1206, 0.2302, 0.2665], ["O", 0.6507, 0.865, 0.8947], ["O", 0.2833, 0.8506, 0.4405], ["O", 0.2568, 0.006, 0.8267], ["O", 0.7528, 0.6448, 0.9502], ["O", 0.2652, 0.1908, 0.569], ["O", 0.5499, 0.1098, 0.3663], ["O", 0.7994, 0.4558, 0.0122], ["B", 0.7422, 0.734, 0.4251], ["B", 0.7863, 0.1711, 0.1822], ["O", 0.1529, 0.495, 0.3933], ["O", 0.8944, 0.0054, 0.4117], ["O", 0.3875, 0.9734, 0.6923], ["O", 0.8927, 0.1981, 0.5997], ["B", 0.3055, 0.8129, 0.0548], ["O", 0.2837, 0.5073, 0.045], ["O", 0.4689, 0.5704, 0.5884], ["O", 0.0762, 0.1669, 0.5414], ["O", 0.7918, 0.1646, 0.7582], ["O", 0.4397, 0.4376, 0.7462], ["O", 0.9141, 0.5874, 0.9127], ["O", 0.1963, 0.1607, 0.2193], ["O", 0.9907, 0.6254, 0.571], ["O", 0.8229, 0.2057, 0.2876], ["B", 0.9493, 0.9214, 0.3876], ["O", 0.5547, 0.415, 0.3949], ["B", 0.8181, 0.5493, 0.9617], ["O", 0.5481, 0.4009, 0.0886], ["B", 0.2929, 0.1945, 0.6753], ["B", 0.3756, 0.6292, 0.5452], ["O", 0.3763, 0.1264, 0.2835], ["O", 0.2232, 0.672, 0.3765], ["O", 0.9527, 0.45, 0.1319], ["O", 0.1169, 0.553, 0.1376], ["B", 0.1443, 0.9373, 0.0904], ["O", 0.4272, 0.3795, 0.5519], ["O", 0.8814, 0.7848, 0.8796], ["O", 0.3091, 0.8702, 0.9502], ["O", 0.5956, 0.3744, 0.8505], ["O", 0.5319, 0.8357, 0.2563], ["Ca", 0.5414, 0.153, 0.1727], ["B", 0.9256, 0.2189, 0.3206], ["B", 0.8864, 0.1476, 0.6987], ["O", 0.6302, 0.9898, 0.1872], ["B", 0.3342, 0.6119, 0.0215], ["O", 0.1744, 0.0046, 0.0], ["B", 0.4482, 0.0811, 0.3652], ["B", 0.2462, 0.7566, 0.6564], ["B", 0.3207, 0.7425, 0.3849], ["O", 0.628, 0.9138, 0.542], ["O", 0.0476, 0.946, 0.1349], ["O", 0.5135, 0.1612, 0.9857], ["B", 0.3007, 0.9507, 0.3999], ["B", 0.6739, 0.8297, 0.5946], ["O", 0.3991, 0.0004, 0.4299], ["O", 0.3501, 0.7676, 0.2751], ["B", 0.2678, 0.0982, 0.2783], ["O", 0.6984, 0.2249, 0.1441], ["Ca", 0.5705, 0.7299, 0.9976], ["Ca", 0.7012, 0.2877, 0.9753], ["Ca", 0.7601, 0.9604, 0.0273], ["O", 0.6623, 0.8118, 0.7067], ["B", 0.9701, 0.2024, 0.5211], ["B", 0.1639, 0.2327, 0.5393], ["O", 0.2332, 0.8532, 0.7119], ["O", 0.2711, 0.3159, 0.9158], ["Ca", 0.1039, 0.7583, 0.2353], ["B", 0.9027, 0.5685, 0.5853], ["O", 0.1172, 0.2349, 0.9265], ["O", 0.7346, 0.9804, 0.7593], ["O", 0.512, 0.0545, 0.8162]]}, "structure_after_r2scan": {"lattice_angstrom": [[12.254, 0.348, -0.151], [0.348, 11.648, -0.149], [-0.151, -0.149, 12.49]], "sites_fractional": [["O", 0.6337, 0.5681, 0.1341], ["B", 0.8662, 0.6901, 0.9078], ["B", 0.6601, 0.8682, 0.7803], ["Ca", 0.0004, 0.094, 0.0657], ["O", 0.9886, 0.9307, 0.7903], ["O", 0.1579, 0.3602, 0.0684], ["O", 0.9631, 0.6476, 0.1913], ["O", 0.0199, 0.8537, 0.3909], ["B", 0.2579, 0.9463, 0.9512], ["O", 0.2514, 0.8649, 0.1534], ["B", 0.1934, 0.4719, 0.0855], ["O", 0.9242, 0.102, 0.7189], ["O", 0.8938, 0.2699, 0.4141], ["Ca", 0.4599, 0.8607, 0.5715], ["O", 0.999, 0.2049, 0.2608], ["O", 0.8536, 0.4812, 0.5985], ["O", 0.096, 0.3903, 0.5038], ["Ca", 0.7762, 0.6738, 0.2221], ["B", 0.1288, 0.419, 0.4047], ["O", 0.3068, 0.5528, 0.5076], ["O", 0.7754, 0.8005, 0.3667], ["O", 0.2379, 0.029, 0.3534], ["Ca", 0.4407, 0.3886, 0.9354], ["O", 0.4404, 0.5846, 0.9801], ["O", 0.3509, 0.1835, 0.6944], ["B", 0.2413, 0.5901, 0.426], ["O", 0.1617, 0.6905, 0.6309], ["O", 0.8828, 0.0659, 0.9031], ["B", 0.9124, 0.3854, 0.0678], ["B", 0.9636, 0.8226, 0.8041], ["B", 0.6192, 0.8939, 0.1578], ["B", 0.5791, 0.4077, 0.7711], ["O", 0.443, 0.8004, 0.123], ["O", 0.7612, 0.601, 0.3886], ["B", 0.4961, 0.4477, 0.6419], ["O", 0.9217, 0.2763, 0.0421], ["B", 0.698, 0.0777, 0.7865], ["B", 0.5799, 0.4788, 0.1268], ["O", 0.2899, 0.6898, 0.0686], ["B", 0.1814, 0.2304, 0.8473], ["O", 0.1665, 0.2044, 0.7443], ["O", 0.3539, 0.7074, 0.6402], ["B", 0.0137, 0.5502, 0.1583], ["B", 0.3958, 0.0836, 0.7315], ["B", 0.1768, 0.2982, 0.9801], ["O", 0.6457, 0.1091, 0.8821], ["O", 0.1327, 0.3373, 0.3242], ["Ca", 0.6965, 0.9784, 0.3838], ["O", 0.618, 0.4216, 0.6692], ["B", 0.9284, 0.0354, 0.8104], ["O", 0.6915, 0.814, 0.1121], ["O", 0.842, 0.0561, 0.1347], ["O", 0.0067, 0.732, 0.745], ["B", 0.5114, 0.3614, 0.4794], ["O", 0.7395, 0.72, 0.5419], ["B", 0.0565, 0.691, 0.6553], ["Ca", 0.679, 0.5156, 0.5198], ["B", 0.2836, 0.9327, 0.7622], ["B", 0.4676, 0.8164, 0.2308], ["B", 0.5301, 0.1293, 0.8859], ["O", 0.4303, 0.6991, 0.4685], ["B", 0.1027, 0.239, 0.2745], ["O", 0.634, 0.8498, 0.8795], ["O", 0.3046, 0.8692, 0.4598], ["O", 0.2622, 0.9975, 0.8523], ["O", 0.7685, 0.646, 0.9432], ["O", 0.2125, 0.2387, 0.5667], ["O", 0.5579, 0.1149, 0.3327], ["O", 0.8279, 0.4516, 0.0063], ["B", 0.7612, 0.7105, 0.428], ["B", 0.7869, 0.1568, 0.1561], ["O", 0.1576, 0.5265, 0.3832], ["O", 0.8779, 0.0167, 0.418], ["O", 0.3535, 0.9798, 0.6912], ["O", 0.833, 0.2121, 0.5807], ["B", 0.3292, 0.8035, 0.0812], ["O", 0.2921, 0.49, 0.044], ["O", 0.4869, 0.5553, 0.5912], ["O", 0.0234, 0.2125, 0.5503], ["O", 0.7392, 0.1673, 0.7346], ["O", 0.4639, 0.43, 0.7524], ["O", 0.9376, 0.5932, 0.9203], ["O", 0.1849, 0.1697, 0.2272], ["O", 0.9921, 0.6304, 0.5809], ["O", 0.8053, 0.2155, 0.2552], ["B", 0.9478, 0.9337, 0.403], ["O", 0.5752, 0.3858, 0.4092], ["B", 0.8422, 0.55, 0.9604], ["O", 0.5262, 0.3901, 0.1149], ["B", 0.2443, 0.2087, 0.6659], ["B", 0.3937, 0.6218, 0.5489], ["O", 0.3743, 0.1301, 0.2689], ["O", 0.2545, 0.6905, 0.3742], ["O", 0.9648, 0.4462, 0.1456], ["O", 0.1269, 0.5509, 0.1368], ["B", 0.1616, 0.9242, 0.1111], ["O", 0.4574, 0.352, 0.5655], ["O", 0.8845, 0.7968, 0.8783], ["O", 0.3308, 0.8614, 0.9772], ["O", 0.623, 0.3811, 0.8655], ["O", 0.5674, 0.8618, 0.2539], ["Ca", 0.5408, 0.1842, 0.1492], ["B", 0.8986, 0.2279, 0.3108], ["B", 0.8349, 0.1592, 0.6764], ["O", 0.5993, 0.9985, 0.1185], ["B", 0.3453, 0.5957, 0.03], ["O", 0.1747, 0.9866, 0.0162], ["B", 0.4571, 0.0877, 0.3435], ["B", 0.2533, 0.7427, 0.6696], ["B", 0.35, 0.7573, 0.3993], ["O", 0.6321, 0.8995, 0.5335], ["O", 0.0638, 0.9257, 0.1525], ["O", 0.4806, 0.1901, 0.9616], ["B", 0.3186, 0.9693, 0.4109], ["B", 0.6778, 0.8109, 0.5872], ["O", 0.4207, 0.0155, 0.4228], ["O", 0.3968, 0.7944, 0.305], ["B", 0.2663, 0.1097, 0.2827], ["O", 0.7078, 0.2045, 0.0906], ["Ca", 0.5748, 0.7146, 0.9942], ["Ca", 0.7611, 0.2637, 0.9356], ["Ca", 0.7418, 0.9669, 0.0039], ["O", 0.6454, 0.7929, 0.6933], ["B", 0.9166, 0.229, 0.5131], ["B", 0.1074, 0.2797, 0.5393], ["O", 0.2355, 0.8337, 0.7413], ["O", 0.2511, 0.31, 0.8967], ["Ca", 0.108, 0.7636, 0.2542], ["B", 0.9197, 0.5556, 0.589], ["O", 0.1164, 0.2095, 0.9347], ["O", 0.713, 0.9685, 0.7502], ["O", 0.4838, 0.0744, 0.7963]]}, "run_times": ["r²SCAN and HSE06 on the channel's crystal in our DFT code (8 atoms): 8 s on 16 vCPUs (Intel Xeon).", "melt, quench and vibrations of the glass with PET-MAD, 6 runs (132 atoms): 2,603 to 2,771 s each on 4 vCPUs (AMD EPYC).", "r²SCAN relaxation of the glass in our DFT code, 6 runs (132 atoms): 469 to 1,040 s each on 16 vCPUs (Intel Xeon).", "levels of the glass in our DFT code, once with HSE06 and twice with dielectric-dependent PBE0, 6 runs (132 atoms): 248 to 482 s each on 16 vCPUs (AMD EPYC, Intel Xeon).", "melt and quench of the insulator on the channel with PET-MAD, 10 runs (300 atoms): 703 to 1,943 s each on 16 vCPUs (AMD EPYC, Intel Xeon).", "r²SCAN relaxation of the stack in our DFT code, 10 runs (396 atoms): 259 to 639 s each on 16 vCPUs (AMD EPYC, Intel Xeon)."]}